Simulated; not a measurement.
{"series": "Core levels after adsorption of chlorinating gases on hydroxylated monoclinic HfO₂(-111), with 2.3 terminal OH and 2.3 bridging OH per nm²", "what_changes": "the gas", "about": "These values are gathered from the members' own records, and the series may have further members that aren't given here. A pair of members is compared in the methods that have both. The methods disagree on it if two put it in opposite orders, each by more than any stated margin, and it's otherwise too close to tell if one is within that margin. Signs are counted likewise. A percentage is null where the mean size is within the margin. Agreement between methods doesn't show that they're right.", "quantities": [{"quantity": "Cl 2p3/2 binding energy from the clean face's vacuum level, in eV", "methods_and_checks": ["Plane-wave PAW DFT in VASP 6.6.1, as the difference of total energies with and without a core hole, corrected on a surface for the hole's periodic images. Each functional takes the same structure, which r²SCAN+rVV10 in our DFT code relaxed, mostly from a learned potential's proposal. Each element's binding energies are tied to one measured line, so the functionals' agreement on their size shows little, and it's their changes between members that test them. The runs have a frozen core, and on our test molecules r²SCAN's 2p shifts of Al, Si, P and S were on average 6 to 7% larger than all-electron PySCF's, by up to 0.6 eV, and some metals' were off by as large a share or more. A small shift whose initial- and final-state parts nearly cancel can be off by a larger one. A member with unlike atoms of an element gives the sort that its note names. Unless the quantity names an element, that atom can be of another element from one member to the next, as the one that binds comes first. Outside metals each face has its own zero, its vacuum level, so a change of binding energy between faces includes that of their potentials, and spectra wouldn't show it as it stands. Members can differ in their site and coverage, and their own records have the known errors."], "members": [{"member": "HCl", "note": "2p3/2 of Cl in HCl, bonded to H, and to Hf of the surface; its sort is unchecked against measurements", "r²SCAN": 205.56, "HSE06": 205.59, "PBEsol": 205.45}, {"member": "Cl2", "note": "2p3/2 of Cl in Cl2, bonded to Cl, and to Hf of the surface; its own record has a doubt; its sort is unchecked against measurements. Its energy was slow to settle, probably as electrons drifted into a level that the hole pulls down, so every functional's value may include some or all of that transfer. Its values, but for PBEsol's, are from a second start, which stops sooner, with less transfer of electrons, and where a transfer is real the first may be the better.", "r²SCAN": 205.57, "HSE06": 205.82, "PBEsol": 205.44}, {"member": "BCl3", "note": "2p3/2 of Cl in BCl3, bonded to B, and to Hf of the surface; its sort is unchecked against measurements", "r²SCAN": 204.14, "HSE06": 204.13, "PBEsol": 204.14}, {"member": "SOCl2", "note": "2p3/2 of Cl in SOCl2, bonded to S, and to Hf of the surface; its own record has a doubt; its sort is unchecked against measurements", "r²SCAN": 203.38, "HSE06": 203.4, "PBEsol": 203.42}], "agreement": {"margin": 0.1, "all methods": {"on_each_member's_sign": {"agree": 4, "disagree": 0}, "on_each_pair's_order": {"agree": 5, "disagree": 0, "too_close_to_tell": 1}}, "HSE06 against r²SCAN": {"on_each_member's_sign": {"agree": 4, "disagree": 0}, "on_each_pair's_order": {"agree": 5, "disagree": 0, "too_close_to_tell": 1}, "mean_difference": 0.0725, "mean_absolute_difference_as_percent_of_the_mean_size": 0.0, "mean_absolute_difference_in_changes_between_members_as_percent_of_their_mean_size": 9.9}, "PBEsol against r²SCAN": {"on_each_member's_sign": {"agree": 4, "disagree": 0}, "on_each_pair's_order": {"agree": 5, "disagree": 0, "too_close_to_tell": 1}, "mean_difference": -0.05, "mean_absolute_difference_as_percent_of_the_mean_size": 0.0, "mean_absolute_difference_in_changes_between_members_as_percent_of_their_mean_size": 7.8}}}, {"quantity": "shift of the named atom's line from the free molecule's, in eV", "methods_and_checks": ["Plane-wave PAW DFT in VASP 6.6.1, as the difference of total energies with and without a core hole, corrected on a surface for the hole's periodic images. Each functional takes the same structure, which r²SCAN+rVV10 in our DFT code relaxed, mostly from a learned potential's proposal. Each element's binding energies are tied to one measured line, so the functionals' agreement on their size shows little, and it's their changes between members that test them. The runs have a frozen core, and on our test molecules r²SCAN's 2p shifts of Al, Si, P and S were on average 6 to 7% larger than all-electron PySCF's, by up to 0.6 eV, and some metals' were off by as large a share or more. A small shift whose initial- and final-state parts nearly cancel can be off by a larger one. A member with unlike atoms of an element gives the sort that its note names. Unless the quantity names an element, that atom can be of another element from one member to the next, as the one that binds comes first. Outside metals each face has its own zero, its vacuum level, so a change of binding energy between faces includes that of their potentials, and spectra wouldn't show it as it stands. Members can differ in their site and coverage, and their own records have the known errors."], "members": [{"member": "HCl", "note": "2p3/2 of Cl in HCl, bonded to H, and to Hf of the surface; counted from free HCl's Cl bonded to H; its sort is unchecked against measurements", "r²SCAN": -1.83, "HSE06": -1.8, "PBEsol": -1.94}, {"member": "Cl2", "note": "2p3/2 of Cl in Cl2, bonded to Cl, and to Hf of the surface; counted from free Cl2's Cl bonded to Cl; its own record has a doubt; its sort is unchecked against measurements. Its energy was slow to settle, probably as electrons drifted into a level that the hole pulls down, so every functional's value may include some or all of that transfer. Its values, but for PBEsol's, are from a second start, which stops sooner, with less transfer of electrons, and where a transfer is real the first may be the better.", "r²SCAN": -2.35, "HSE06": -2.07, "PBEsol": -2.46}, {"member": "BCl3", "note": "1s of B in BCl3, bonded to 3 Cl, and to O of the surface; counted from free BCl3's B bonded to 3 Cl; its sort is unchecked against measurements", "r²SCAN": -2.11, "HSE06": -2.14, "PBEsol": -2.12}, {"member": "SOCl2", "note": "2p3/2 of Cl in SOCl2, bonded to S, and to Hf of the surface; counted from free SOCl2's Cl bonded to S; its own record has a doubt; its sort is unchecked against measurements", "r²SCAN": -3.04, "HSE06": -3.05, "PBEsol": -3.0}], "agreement": {"margin": 0.1, "all methods": {"on_each_member's_sign": {"agree": 4, "disagree": 0}, "on_each_pair's_order": {"agree": 5, "disagree": 0, "too_close_to_tell": 1}}, "HSE06 against r²SCAN": {"on_each_member's_sign": {"agree": 4, "disagree": 0}, "on_each_pair's_order": {"agree": 5, "disagree": 0, "too_close_to_tell": 1}, "mean_difference": 0.0675, "mean_absolute_difference_as_percent_of_the_mean_size": 3.8, "mean_absolute_difference_in_changes_between_members_as_percent_of_their_mean_size": 25.1}, "PBEsol against r²SCAN": {"on_each_member's_sign": {"agree": 4, "disagree": 0}, "on_each_pair's_order": {"agree": 6, "disagree": 0}, "mean_difference": -0.0475, "mean_absolute_difference_as_percent_of_the_mean_size": 2.9, "mean_absolute_difference_in_changes_between_members_as_percent_of_their_mean_size": 14.2}}}, {"quantity": "shift from the substrate's own line, of a surface atom that the species has changed, in eV", "methods_and_checks": ["Plane-wave PAW DFT in VASP 6.6.1, as the difference of total energies with and without a core hole, corrected on a surface for the hole's periodic images. Each functional takes the same structure, which r²SCAN+rVV10 in our DFT code relaxed, mostly from a learned potential's proposal. Each element's binding energies are tied to one measured line, so the functionals' agreement on their size shows little, and it's their changes between members that test them. The runs have a frozen core, and on our test molecules r²SCAN's 2p shifts of Al, Si, P and S were on average 6 to 7% larger than all-electron PySCF's, by up to 0.6 eV, and some metals' were off by as large a share or more. A small shift whose initial- and final-state parts nearly cancel can be off by a larger one. A member with unlike atoms of an element gives the sort that its note names. Unless the quantity names an element, that atom can be of another element from one member to the next, as the one that binds comes first. Outside metals each face has its own zero, its vacuum level, so a change of binding energy between faces includes that of their potentials, and spectra wouldn't show it as it stands. Members can differ in their site and coverage, and their own records have the known errors."], "members": [{"member": "HCl", "note": "4f7/2 of surface Hf bonded to 6 O, and to Cl of the species; its sort is unchecked against measurements", "r²SCAN": 0.22, "HSE06": 0.24, "PBEsol": 0.21}, {"member": "Cl2", "note": "4f7/2 of surface Hf bonded to 6 O, and to Cl of the species; its sort is unchecked against measurements", "r²SCAN": 0.19, "HSE06": 0.23, "PBEsol": 0.18}, {"member": "BCl3", "note": "4f7/2 of surface Hf bonded to 6 O, and to Cl of the species; its sort is unchecked against measurements", "r²SCAN": 0.07, "HSE06": 0.09, "PBEsol": 0.07}, {"member": "SOCl2", "note": "4f7/2 of surface Hf bonded to 6 O, and to Cl of the species; its own record has a doubt; its sort is unchecked against measurements", "r²SCAN": 0.19, "HSE06": 0.2, "PBEsol": 0.18}], "agreement": {"margin": 0.1, "all methods": {"on_each_member's_sign": {"agree": 3, "disagree": 0, "too_close_to_tell": 1}, "on_each_pair's_order": {"agree": 3, "disagree": 0, "too_close_to_tell": 3}}, "HSE06 against r²SCAN": {"on_each_member's_sign": {"agree": 3, "disagree": 0, "too_close_to_tell": 1}, "on_each_pair's_order": {"agree": 3, "disagree": 0, "too_close_to_tell": 3}, "mean_difference": 0.0225, "mean_absolute_difference_as_percent_of_the_mean_size": 13.4, "mean_absolute_difference_in_changes_between_members_as_percent_of_their_mean_size": null}, "PBEsol against r²SCAN": {"on_each_member's_sign": {"agree": 3, "disagree": 0, "too_close_to_tell": 1}, "on_each_pair's_order": {"agree": 3, "disagree": 0, "too_close_to_tell": 3}, "mean_difference": -0.0075, "mean_absolute_difference_as_percent_of_the_mean_size": 4.5, "mean_absolute_difference_in_changes_between_members_as_percent_of_their_mean_size": null}}}]}